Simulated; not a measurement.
{"formula": "K3U2ZrS6", "space_group": "C2/m", "property": "band gap", "method": {"name": "HSE06, without phonons or spin–orbit coupling", "program": "dft", "known_error": "In our tests HSE06 left no gap in two magnets that are measured to have one of about 1 eV or more."}, "notes": ["The calculation keeps the crystal's symmetry, so it could miss a gap that needs orbitals or charges to order, or atoms to pair.", "The remaining notes are on the crystal's structure and ground state.", "A partly filled 5f shell has several states in r²SCAN, and a calculation can end in one that is up to 0.1 eV per atom above the lowest, with another gap and another ranking of the magnetic orders. In our tests, r²SCAN's volumes for metals with moments on uranium ran from 4% too small to 7% too large.", "DFT can miss strong correlation in the 5f bands of uranium, so the real states at the Fermi level may be quite different.", "r²SCAN+rVV10 can give a metal moments that are too large, or that the real one lacks, and can choose the wrong order."], "caution": "The crystal's structure or ground state is in some doubt; see the notes after the results.", "structure": {"cell": {"a": 6.899, "b": 11.959, "c": 7.656, "beta": 107.52}, "sites": [["K", "2a", 0, 0, 0], ["K", "4g", 0, 0.3323, 0], ["U", "4h", 0, 0.1666, 0.5], ["Zr", "2d", 0, 0.5, 0.5], ["S", "4i", 0.2493, 0, 0.7056], ["S", "8j", 0.2283, 0.3403, 0.7055]], "relaxed_in": "r²SCAN+rVV10", "starting_structure": "a calculated one from the Alexandria database"}, "values": {"band_gap_eV": 0.0}, "ground_state": {"method": "r²SCAN+rVV10", "program": "dft", "energy_above_hull_meV_per_atom": 21, "band_gap_eV": 0.0, "band_gap_with_spin_orbit_eV": 0.0, "magnetic_order": "antiferromagnetic", "kind_of_order_is_decided_in_this_method": false}, "notes_on_the_results": {"notes": ["The remaining notes are on the crystal's structure and ground state.", "The ground state's moments on uranium are the spins alone, without the orbital moments that spin–orbit coupling brings. The real moments on uranium, and their order, may be quite different, and in many such metals they vanish.", "The magnetic order is undecided, since the lowest states are too close to rank with confidence."]}, "run_times": {"this_property": ["HSE06 single point with band energies, 2 runs (24 atoms, 30 k-points, bands at 7 k-points, spin-polarised): 13 to 32 min each on 32 vCPUs.", "PBEsol+U single point, 3 runs (24 atoms, 9 k-points, spin-polarised): 28 to 82 s each on 4 vCPUs (Intel Xeon), summing to 2.4 min.", "PBEsol+U search for the lowest filling of the orbitals (24 atoms, 9 k-points, spin-polarised, light settings): 1.7 min on 4 vCPUs (Intel Xeon).", "Together these used 24 vCPU-hours."]}}